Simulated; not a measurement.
{"formula": "Ba2Ca3Bi4", "space_group": "P2_1/c", "property": "spin–orbit splittings at the band edges", "method": {"name": "r²SCAN with spin–orbit coupling", "program": "dft", "known_error": "In our tests on 11 semiconductors with no atom heavier than tellurium, r²SCAN's split-off energies were typically 5% under the measured ones (in Carrier and Wei, arXiv:cond-mat/0403409), while its gaps are usually too narrow, and its spin splittings have had only one test against measurement (Sakano et al., arXiv:1205.3005)."}, "notes": ["The bands, and so the gap, were made self-consistent with spin–orbit coupling, with no atom moved.", "The crystal has an inversion, which with time reversal keeps every level twofold, so no band's spins are split.", "Coordinates of k are in the reciprocal axes of the conventional cell.", "The remaining notes are on the crystal's structure and ground state.", "The ground state's two gaps alone don't show whether spin–orbit coupling has inverted the bands.", "Without spin–orbit coupling, the gap in r²SCAN+rVV10 of a compound of Pb, Bi or Po can be far wider than the real one, as it is in PbTe and Bi₂Te₃.", "With spin–orbit coupling a gap in r²SCAN+rVV10 is usually too narrow, unless the bands are inverted, so it needn't be nearer the real one than the gap without."], "caution": "Some of these results are doubtful; see the notes after them.", "values": {"r²SCAN_gap_without_the_coupling_eV": 0.45, "r²SCAN_gap_with_the_coupling_eV": 0.22, "valence_top_at": "zone-boundary point k = (0.5, 0, 0)", "conduction_bottom_at": "near k = (0.27, 0, −0.4)", "valence_spin_splitting_meV": 0, "valence_spin_splitting_coefficient_α_eV_Å": 0, "conduction_spin_splitting_meV": 0, "conduction_spin_splitting_coefficient_α_eV_Å": 0}, "structure": {"cell": {"a": 8.363, "b": 9.279, "c": 8.704, "beta": 108.44}, "sites": [["Ba", "4e", 0.305, 0.1789, 0.445], ["Ca", "2a", 0, 0, 0], ["Ca", "4e", 0.2331, 0.64, 0.2166], ["Bi", "4e", 0.0165, 0.6469, 0.8401], ["Bi", "4e", 0.4138, 0.5404, 0.6326]], "relaxed_in": "r²SCAN+rVV10", "starting_structure": "a calculated one from the Alexandria database"}, "ground_state": {"method": "r²SCAN+rVV10", "program": "dft", "energy_above_hull_meV_per_atom": 0, "magnetic_order": "none"}, "notes_on_the_results": {"notes": ["In so narrow a gap the coupling may have inverted the bands, which this calculation doesn't check.", "Without the coupling, neither edge is a threefold level that lies clear of the other bands, so no split-off energy is given."]}, "run_times": {"this_property": ["r²SCAN single point (18 atoms, 16 k-points): 17 s on 4 vCPUs (AMD EPYC).", "r²SCAN single point (18 atoms, 60 k-points): 14 s on 16 vCPUs (AMD EPYC).", "r²SCAN single point with band energies, 4 runs (18 atoms, 40 k-points): from 10 s (bands at 11 k-points) to 30 s (bands at 89 k-points) on 16 vCPUs (AMD EPYC), summing to 65 s.", "r²SCAN+SOC single point with band energies (18 atoms, 24 k-points, with a search for the band edges over many further k-points): 51 s on 16 vCPUs (AMD EPYC).", "Together these used 36 vCPU-minutes."]}}